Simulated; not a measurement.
{"formula": "PtSnSe4", "space_group": "C2/m", "property": "band gap under pressure", "method": {"name": "r²SCAN+rVV10, from cells of slightly less and more volume with the shape and atoms relaxed, at 0 K", "program": "dft", "known_error": "In our tests of r²SCAN on nine mostly stiff crystals without moments, the gap's dE/d ln V was on average 1.0 eV from the measured one and its dE/dP 7 meV per GPa, though a soft crystal's error per GPa can be many times that."}, "notes": ["Its molecules, chains or layers are only weakly bound to one another, so the modulus, and any slope per GPa, is rough.", "The slopes leave out spin–orbit coupling, which can change them."], "caution": "The crystal's structure or ground state is in some doubt; see the notes after the results.", "values": {"gap_slope_with_pressure_meV_per_GPa": -122, "gap_slope_with_log_volume_eV": 4.2, "least_direct_gap_slope_with_log_volume_eV": 2.13, "hydrostatic_bulk_modulus_GPa": 34.4}, "structure": {"cell": {"a": 11.817, "b": 3.775, "c": 6.51, "beta": 100.85}, "sites": [["Pt", "2a", 0, 0, 0], ["Sn", "2d", 0, 0.5, 0.5], ["Se", "4i", 0.129, 0, 0.3553], ["Se", "4i", 0.3808, 0, 0.1054]], "relaxed_in": "r²SCAN+rVV10", "starting_structure": "a calculated one from the Open Quantum Materials Database"}, "ground_state": {"method": "r²SCAN+rVV10", "program": "dft", "energy_above_hull_meV_per_atom": 7, "band_gap_eV": 0.75, "band_gap_with_spin_orbit_eV": 0.72, "magnetic_order": "none"}, "notes_on_the_results": {"notes": ["With 2% less and more volume (steps of 0.02 in ln V), and the shape and atoms relaxed, the pressure changes by +0.77 and −0.61 GPa, which is a bulk modulus of 34.4 GPa. Each 1% of volume changes a by 0.74%, b by 0.11% and c by 0.13%, and the angles too.", "The r²SCAN+rVV10 gap changes by −84 meV when squeezed and by +84 meV when stretched, so dE/d ln V is 4.20 eV and dE/dP is −122.0 meV per GPa.", "The least direct gap changes by −45 meV when squeezed and by +41 meV when stretched, so its dE/d ln V is 2.13 eV and its dE/dP is −62.1 meV per GPa.", "The remaining notes are on the crystal's structure and ground state.", "The crystal's relaxation began in space group P-1 with 6 atoms in the primitive cell, and ended within 0.03 Å of the higher symmetry of space group C2/m.", "The crystal lies 7 meV per atom above another structure of this formula, one from our own calculations in space group P-1.", "At its size, the gap in r²SCAN+rVV10 is typically 20 to 40% too narrow, by our tests, and can be under half the real one."]}, "run_times": {"this_property": ["r²SCAN+rVV10 relaxation in a fixed cell, 9 runs (6 atoms, 288 k-points): from 7 s (1 step) to 32 s (4 steps) on 16 vCPUs (AMD EPYC), summing to 2.1 min.", "r²SCAN+rVV10 single point with band energies, 3 runs (6 atoms, bands at 43 k-points): from 18 s (192 k-points) to 20 s (160 k-points) on 4 vCPUs (AMD EPYC), summing to 57 s.", "Together these used 38 vCPU-minutes."]}}